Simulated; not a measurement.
{"material": "amorphous Sb₃₅Ge₂₈Te₃₇", "family": "selector and phase-change alloys", "design": {"base": "Ge", "second": "Te", "second_percent": 37, "third": "Sb", "third_percent": 35, "fourth": null, "fourth_percent": 0}, "nominal_atomic_percent": {"Ge": 28.0, "Sb": 35.0, "Te": 37.0}, "method": "One cell of this glass, which learned potentials quenched from the melt and DFT then relaxed. One cell's values scatter about the glass's. The melts were cooled under a load, which was chosen to bring six trial glasses near their measured densities. So fast a quench leaves more disorder than a real glass has, and the composition may really crystallise or unmix. VASP then calculated the cells in r²SCAN+rVV10 at one k-point, without spin. A cell counts as relaxed if no force is over 0.15 eV/Å. A learned potential proposes how the ions follow a strain or a field, and directions in which it slides are pinned. That can leave one cell's modulus a fifth too high. The moduli are Voigt's averages, an upper bound. Neighbours are counted within 0.4 Å of the sum of their covalent radii but not across four-membered rings, and their means are over the atoms. The mean bond length averages each kind of bond's median. The formation energy is from the elements' crystals and molecules, whose runs had their own cutoff and k-meshes, with no correction. The electrons' responses are plain r²SCAN's. The spectrum is of independent electrons on a finer mesh, with the empty bands raised by HSE06's shift. Tauc's line is fitted where α is 100,000 to 400,000 per cm. The index is at 1550 nm, from that spectrum alone. The index leaves out the defects' absorption, below the Tauc gap or under 0.25 eV in r²SCAN. A nearly gapless cell's index can be a fifth from the others'.", "check_against_measurements": {"summary": "Against measurements on chalcogenide films and glasses, this method's mean error, and its root-mean-square error in a change, were: density 3% low and 4% (32 cases, and 1 with no value); Young's modulus 14% low and 20% (32 cases); index 7% high and 11% (18 cases); dielectric constant κ 4% high and 24% (8 cases, and 2 with no value); Tauc gap 22% low and 29% (27 cases). Over amorphous materials of all sorts, they were 1% high and 2% for 50 bond lengths, and 1% high and 13% for 53 coordination numbers. Between like materials the Tauc gap did no better than predicting no change. There were too few cases to judge dielectric constant κ. No formation energy or thermal conductivity was compared.", "properties": {"density": {"bar": "met", "least_change_taken_as_resolved": "10%"}, "Young's modulus": {"bar": "missed, with an error in a change of 20%, against a bar of 13% and 44% for predicting no change", "least_change_taken_as_resolved": "22%"}, "refractive index": {"bar": "missed, with an error in a change of 11%, against a bar of 3.5% and 22% for predicting no change", "least_change_taken_as_resolved": "13%"}, "mean bond length": {"bar": "missed, with an error in a change of 2.7% among films, against a bar of 2% and 22% for predicting no change", "least_change_taken_as_resolved": "4%"}, "mean coordination number": {"bar": "missed, with an error in a change of 13% (15% among films), against a bar of 10% and 69% for predicting no change", "least_change_taken_as_resolved": "17%"}}, "failed": {"Tauc gap, between like materials": "an error in a change of 29%, against a bar of 9% and 24% for predicting no change"}}, "atoms_in_the_cell": {"Ge": 27, "Sb": 34, "Te": 36}, "density_g_per_cm3": 5.856, "youngs_modulus_gpa": 35.202, "mean_coordination": 2.948, "mean_bond_length_angstrom": 2.758, "formation_energy_ev_per_atom": 0.067, "bulk_modulus_gpa": 24.64, "shear_modulus_gpa": 13.948, "failures": [], "structure_from_the_learned_potential": {"cubic_cell_side_angstrom": 14.418, "positions_angstrom": {"Ge": [[11.346, 1.561, 1.565], [8.087, 12.933, 6.802], [5.157, 10.093, 12.131], [9.799, 12.449, 8.571], [10.24, 5.802, 9.41], [7.699, 3.062, 8.712], [5.998, 9.246, 7.645], [13.136, 12.81, 2.098], [7.716, 5.53, 8.256], [2.216, 0.074, 3.517], [8.818, 13.114, 1.697], [4.209, 7.255, 14.337], [11.333, 5.262, 2.092], [7.28, 11.488, 4.903], [1.536, 4.775, 13.893], [2.55, 9.217, 9.248], [3.092, 9.3, 0.63], [6.398, 4.856, 2.435], [6.19, 1.704, 0.564], [9.794, 1.853, 8.964], [3.433, 11.67, 6.522], [7.743, 6.743, 5.171], [5.213, 10.268, 5.57], [0.678, 9.082, 7.626], [3.43, 13.492, 14.053], [9.495, 14.2, 10.261], [2.713, 10.109, 12.781]], "Sb": [[6.14, 10.979, 9.736], [11.594, 10.205, 13.083], [9.315, 3.628, 12.749], [14.166, 4.278, 5.13], [5.948, 13.903, 8.071], [13.725, 2.308, 2.961], [2.817, 1.119, 9.345], [13.643, 3.212, 7.782], [9.512, 4.772, 5.63], [1.234, 8.369, 11.45], [11.853, 13.013, 6.94], [3.356, 11.788, 9.195], [12.285, 8.032, 3.484], [5.493, 10.327, 1.307], [12.499, 9.346, 8.498], [11.131, 13.614, 12.394], [14.132, 14.27, 4.355], [9.075, 9.747, 3.837], [11.108, 1.426, 6.726], [1.018, 1.354, 11.642], [1.128, 5.116, 8.983], [4.28, 7.282, 8.274], [0.535, 6.879, 3.112], [6.546, 8.42, 13.779], [2.491, 2.554, 2.529], [11.727, 7.197, 13.201], [8.645, 0.707, 5.346], [6.376, 2.017, 6.719], [1.96, 9.375, 3.004], [6.941, 7.83, 2.886], [4.319, 8.09, 4.274], [14.328, 13.016, 8.433], [0.985, 1.006, 7.092], [6.879, 14.17, 10.784]], "Te": [[9.8, 7.118, 0.901], [9.178, 10.638, 1.053], [13.065, 0.391, 10.382], [2.525, 3.478, 5.189], [11.243, 3.469, 10.376], [5.429, 2.337, 3.098], [9.528, 10.302, 9.991], [0.114, 7.026, 0.186], [1.706, 12.494, 12.396], [0.902, 11.133, 5.936], [8.461, 8.571, 6.966], [10.8, 13.591, 3.298], [6.231, 6.557, 10.241], [11.784, 6.438, 5.833], [5.8, 12.275, 13.607], [9.027, 0.346, 14.047], [12.691, 6.861, 9.815], [6.534, 2.557, 10.97], [3.244, 6.081, 12.237], [3.587, 3.755, 9.015], [12.116, 10.4, 5.047], [6.601, 13.33, 3.12], [13.558, 10.593, 10.947], [6.704, 4.268, 14.247], [3.773, 5.631, 1.888], [9.185, 6.424, 11.82], [11.788, 3.849, 14.24], [0.145, 4.067, 11.59], [13.287, 0.176, 0.145], [5.782, 5.382, 6.182], [3.701, 1.619, 13.76], [1.388, 6.986, 6.235], [3.842, 14.067, 5.553], [2.458, 12.537, 1.858], [9.372, 3.643, 3.025], [13.389, 10.374, 0.93]]}}, "structure_relaxed_by_dft": {"cubic_cell_side_angstrom": 14.475, "positions_angstrom": {"Ge": [[11.38, 1.508, 1.338], [7.993, 13.028, 6.76], [5.079, 10.112, 12.207], [9.828, 12.618, 8.386], [10.095, 5.983, 9.525], [7.755, 3.104, 8.675], [5.958, 9.193, 7.823], [12.978, 12.905, 2.207], [7.674, 5.598, 8.457], [2.267, 0.065, 3.432], [8.561, 13.443, 1.58], [4.173, 7.316, 14.46], [11.582, 5.201, 2.03], [7.21, 11.423, 4.978], [1.521, 4.847, 13.998], [2.504, 9.287, 9.355], [3.043, 9.363, 0.696], [6.487, 4.781, 2.48], [6.26, 1.728, 0.228], [9.872, 1.907, 8.865], [3.445, 11.672, 6.542], [7.775, 6.844, 5.16], [5.192, 10.155, 5.701], [0.745, 9.018, 7.58], [3.469, 13.609, 13.943], [9.521, 14.297, 10.152], [2.618, 10.153, 12.888]], "Sb": [[6.086, 11.042, 9.814], [11.822, 10.295, 13.515], [9.34, 3.825, 12.786], [0.021, 4.02, 5.119], [5.884, 14.073, 8.132], [13.854, 2.338, 2.828], [2.852, 1.009, 9.753], [13.909, 2.852, 7.735], [9.353, 4.649, 5.501], [1.06, 8.474, 11.512], [11.907, 13.209, 6.704], [3.375, 11.874, 9.229], [12.327, 7.625, 3.836], [5.484, 10.425, 1.335], [12.555, 9.705, 8.42], [11.181, 13.602, 12.217], [14.205, 14.337, 4.253], [8.988, 9.9, 3.575], [11.078, 1.557, 6.535], [0.79, 1.486, 11.827], [1.095, 4.97, 8.964], [4.228, 7.283, 8.598], [0.673, 6.793, 3.486], [6.508, 8.479, 13.886], [2.648, 2.543, 2.442], [12.058, 7.335, 13.301], [8.529, 0.761, 5.279], [6.294, 2.116, 6.71], [1.957, 9.397, 3.113], [7.0, 7.875, 2.809], [4.34, 8.044, 4.222], [14.274, 12.985, 8.438], [1.328, 0.727, 7.289], [6.926, 14.326, 10.832]], "Te": [[10.139, 7.184, 0.922], [9.016, 10.898, 0.917], [12.987, 0.538, 10.374], [2.804, 3.311, 5.183], [11.258, 3.683, 10.212], [5.601, 2.156, 2.86], [9.864, 10.422, 9.765], [14.471, 6.947, 0.487], [1.61, 12.544, 12.433], [0.896, 11.222, 6.008], [8.433, 8.537, 7.121], [10.634, 13.657, 3.264], [6.353, 6.617, 10.519], [11.875, 5.782, 5.962], [5.845, 12.346, 13.626], [9.29, 0.592, 13.823], [12.534, 7.081, 9.431], [6.661, 2.663, 11.01], [3.224, 6.173, 12.338], [3.555, 3.681, 9.225], [12.006, 9.946, 5.578], [6.303, 13.298, 3.375], [13.614, 10.722, 11.304], [6.718, 4.407, 14.264], [3.766, 5.648, 1.949], [9.292, 6.686, 11.964], [11.936, 3.796, 14.197], [0.113, 4.234, 11.625], [13.339, 14.421, 0.119], [5.797, 5.543, 6.295], [3.696, 1.723, 13.682], [1.965, 7.053, 6.233], [3.994, 14.039, 5.436], [2.537, 12.636, 1.725], [9.487, 3.639, 2.872], [13.362, 10.379, 1.464]]}}, "run_times": ["melt and quench on a learned NEP in LAMMPS, and an anneal on PET-MAD-S 1.6, 6 runs (97 to 103 atoms): 1,093 to 1,288 s each on 4 vCPUs (AMD EPYC).", "r²SCAN+rVV10 relaxation in VASP, 6 runs (97 to 103 atoms): 1,041 to 2,128 s each on 16 vCPUs (AMD EPYC).", "r²SCAN response to a field in VASP, with no result, 3 runs: 95 to 140 s each on 16 vCPUs (AMD EPYC).", "r²SCAN+rVV10 elastic constants in VASP, 6 runs (97 to 103 atoms): 724 to 1,689 s each on 16 vCPUs (AMD EPYC, Intel Xeon).", "HSE06 levels in VASP, 4 runs (97 to 103 atoms): 181 to 240 s each on 16 vCPUs (AMD EPYC, Intel Xeon).", "r²SCAN optical spectrum in VASP, 4 runs (97 to 103 atoms): 433 to 780 s each on 16 vCPUs (AMD EPYC, Intel Xeon).", "r²SCAN response to a field in VASP (103 atoms): 6,101 s on 16 vCPUs (AMD EPYC).", "r²SCAN+rVV10 force constants in VASP (103 atoms): 1,108 s on 16 vCPUs (AMD EPYC)."]}